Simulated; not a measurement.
{"formula": "KHPo", "space_group": "Pm", "property": "relaxed structure and formation energy", "method": {"name": "r²SCAN+rVV10", "program": "our DFT code", "known_error": "On compounds with a large volume per atom in our tests, it missed measured formation enthalpies by 0.06 eV per atom and volumes by 1.7% on average."}, "notes": ["The values with spin–orbit coupling rest on a further run, with no atom moved. All the others leave it out. In our tests on six compounds, our DFT code and VASP differed by 0.01 eV per atom on average in the coupling's effect on the formation energy.", "The hull is built from a list of measured and predicted phases of these elements, in the same method. Most of those were relaxed by a learned potential and then loosely by DFT, which in a few left the potential's cell as it was.", "Without spin–orbit coupling, which lowers free atoms of Tl, Pb, Bi and Po, the cohesive energy is too high.", "The density takes Po's mass number as 209.", "The states at the Fermi level are averaged over about 0.1 eV.", "The formation energy leaves out zero-point energy, which matters with so much hydrogen.", "A label such as K1 counts that element's sites, in the structure's order.", "The crystal's structure is within 0.1 Å of space group Amm2.", "Nearly all the compounds of Po from which the hull is built are copies of like elements' compounds, so a missing competing phase is likelier than usual.", "Polonium has no stable isotope, so this crystal is radioactive."], "values": {"formation_energy_eV_per_atom": -0.572, "energy_above_hull_meV_per_atom": 21, "cohesive_energy_eV_per_atom": 2.47, "band_gap_eV": 0.0, "states_at_fermi_level_per_eV_per_atom": 0.37, "unenhanced_sommerfeld_coefficient_mJ_per_K2_per_mol_of_atoms": 0.88, "density_g_per_cm3": 4.58, "volume_Å3_per_atom": 30.13, "magnetic_order": "none", "formation_energy_with_spin_orbit_eV_per_atom": -0.547, "band_gap_with_spin_orbit_eV": 0.0, "states_at_fermi_level_with_spin_orbit_per_eV_per_atom": 0.35, "dimensions_of_bonding": 3, "is_polar": true, "nearest_neighbours_Å": {"H–H": 0.75, "K–H": 2.88, "Po–Po": 3.23}, "neighbours": {"K1": "4 H at 2.88 to 3.22 Å and 6 Po at 3.66 Å", "K2": "4 H (2 at 3.25 and 2 at 3.26 Å) and 6 Po (2 at 3.65 and 4 at 3.67 Å)", "H1": "1 H at 0.75 Å and 4 K (1 at 2.90, 1 at 3.22 and 2 at 3.25 Å)", "H2": "1 H at 0.75 Å and 4 K (1 at 2.88, 1 at 3.17 and 2 at 3.26 Å)", "Po": "2 Po at 3.23 Å (180° apart) and 6 K (1 at 3.65, 3 at 3.66 and 2 at 3.67 Å)"}, "lowest_mixture_of_other_formulas": [{"formula": "KPo", "space_group": "Pbam", "share_of_atoms": 0.667, "formation_energy_eV_per_atom": -0.887, "structure_is_by_analogy": true}, {"formula": "H2", "space_group": "I4/mmm", "share_of_atoms": 0.333, "formation_energy_eV_per_atom": -0.004, "structure_is_from": "the Materials Project"}], "energy_above_that_mixture_meV_per_atom": 21}, "structure": {"cell": {"a": 5.606, "b": 6.456, "c": 5.639, "beta": 117.64}, "sites": [["K", "1a", 0, 0, 0], ["K", "1b", 0.3222, 0.5, 0.6849], ["H", "1a", 0.2399, 0, 0.6411], ["H", "1a", 0.3667, 0, 0.7729], ["Po", "2c", 0.6606, 0.2501, 0.3434]], "relaxed_in": "r²SCAN+rVV10", "before_relaxation": {"source": "a guess, made by putting other elements into another crystal's structure, with its cell estimated from like compounds, by learned potentials and a fit to DFT's volumes", "space_group": "P1", "cell": {"a": 5.764, "b": 5.805, "c": 6.467, "alpha": 91.28, "beta": 90.07, "gamma": 118.67}, "sites": [["K", "1a", 0, 0, 0], ["K", "1a", 0.3275, 0.6785, 0.4993], ["H", "1a", 0.0606, 0.0508, 0.5122], ["H", "1a", 0.9457, 0.9177, 0.4868], ["Po", "1a", 0.6585, 0.3289, 0.2512], ["Po", "1a", 0.6656, 0.3392, 0.7475]]}}, "notes_on_the_results": {"notes": ["DFT reaches this structure both by itself and after a learned potential has taken the relaxation's first steps. No distortion of lower symmetry was looked for, except any that an order of spins or orbitals brings, so the crystal may be unstable against one.", "The crystal's relaxation began in space group P1 with 6 atoms in the primitive cell, and ended within 0.03 Å of the higher symmetry of space group Pm.", "The formation energy is relative to bcc K, H₂ molecules and simple cubic Po.", "Another structure of this formula, one built by analogy with a form of KHS, in space group P2_1/m, lies 98 meV per atom above the crystal.", "No moments survive from a start with parallel spins."]}, "run_times": {"relaxation_and_ground_state": ["The learned potential PET-MAD, first guess at the structure, which DFT may not use (6 atoms): 6 s on 4 vCPUs (AMD EPYC).", "Our DFT code, r²SCAN+rVV10 single point, 3 runs (6 atoms): from 32 s (180 k-points, light settings) to 1.9 min (48 k-points, spin-polarised) on 4 vCPUs (Intel Xeon), summing to 4.1 min.", "Our DFT code, r²SCAN+rVV10 single point (6 atoms, 180 k-points, spin-polarised, light settings): 31 s on 16 vCPUs (Intel Xeon).", "Our DFT code, r²SCAN+rVV10 relaxation, unconverged, 2 runs (6 atoms, 30 steps): 10 min (504 k-points) and 11 min (252 k-points) on 16 vCPUs (Intel Xeon).", "Our DFT code, r²SCAN+rVV10 relaxation, 4 runs (6 atoms): from 25 s (100 k-points, 4 steps) to 2.1 min (100 k-points, 11 steps) on 16 vCPUs, summing to 3.8 min.", "Our DFT code, r²SCAN+rVV10 single point with band energies (6 atoms, 240 k-points, bands at 369 k-points): 37 s on 16 vCPUs (Intel Xeon).", "Our DFT code, r²SCAN+rVV10 single point with density of states (6 atoms, 90 k-points, 720-point k-mesh for the density of states): 39 s on 16 vCPUs (Intel Xeon).", "Our DFT code, r²SCAN+rVV10+SOC single point with density of states (6 atoms, 90 k-points, 720-point k-mesh for the density of states): 1.8 min on 16 vCPUs (Intel Xeon).", "Together these used 8.0 vCPU-hours."]}}